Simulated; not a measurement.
{"formula": "ZrPdZn", "space_group": "Immm", "property": "electric field gradients and quadrupole couplings", "method": {"name": "r²SCAN", "program": "our DFT code", "known_error": "In our tests on 74 crystals, 83 quadrupole couplings of various elements lay typically 10% from the measured ones, and within 25% four times in five, though small ones can be far off."}, "notes": ["The gradients are for atoms at rest. Vzz is the tensor's principal value of largest size. A coupling is the size of eQVzz/h, for the isotope's tabulated quadrupole moment Q (Stone, IAEA, INDC(NDS)-0833, 2021).", "The gradient at Pd is what is left of large parts that cancel. In our repeats of gradients over 0.3 × 10²¹ V/m² that passed our other checks, our DFT code's and VASP's sizes differed by over a quarter at 3 of 36 sites of Pd and 12 of 55 of Pt."], "caution": "Some of these results are doubtful; see the notes after them.", "structure": {"cell": {"a": 4.483, "b": 5.614, "c": 7.925}, "sites": [["Zr", "4g", 0, 0.2543, 0], ["Pd", "4i", 0, 0, 0.326], ["Zn", "4j", 0.5, 0, 0.1625]], "relaxed_in": "r²SCAN", "starting_structure": "a calculated one from the Alexandria database"}, "values": {"sites": {"Zr": {"Vzz_1e21_V_per_m2": 8.69, "asymmetry": 0.18, "isotope": "91Zr", "quadrupole_coupling_size_MHz": 37.0, "highest_NQR_line_MHz": 11.0}, "Pd": {"Vzz_1e21_V_per_m2": 9.47, "asymmetry": 0.23, "isotope": "105Pd", "quadrupole_coupling_size_MHz": 151, "highest_NQR_line_MHz": 44.9}, "Zn": {"Vzz_1e21_V_per_m2": 5.57, "asymmetry": 0.26, "Vzz_axis": "along b (towards a neighbouring Pd)", "isotope": "67Zn", "quadrupole_coupling_size_MHz": 16.4, "highest_NQR_line_MHz": 4.87}}}, "ground_state": {"method": "r²SCAN", "program": "our DFT code", "energy_above_hull_meV_per_atom": 24, "magnetic_order": "none"}, "repeats": [{"of": "a calculation of field gradients", "report": ["Electric field gradients at Zn, by VASP in r²SCAN, for the crystal at rest. Vzz is the tensor's principal value of largest size, in 10²¹ V/m², and η its asymmetry. C_Q is the size of eQVzz/h, for ⁶⁷Zn, which has spin 5/2 and Q = +122 mb. Every atom is held where it was in our DFT code's calculation of the field gradients.", "Zn: Vzz = +5.47 along b (towards a neighbouring Pd) and η = 0.26, so ⁶⁷Zn has C_Q = 16.1 MHz and its highest NQR line at 4.78 MHz.", "Vzz at other sites: Zr +8.87, Pd +9.98.", "In our tests in r²SCAN, gradients of over 10²¹ V/m² differed between the two codes by 2.5% in the median, and by 14% or more at one site in ten.", "The number of sites follows from the structure, which the repeat holds, so it isn't checked."]}], "notes_on_the_results": {"notes": ["At Zr and Pd, a coarser mesh of k-points may change the gradient by up to a quarter, or by 0.04 × 10²¹ V/m² where it is small.", "The remaining notes are on the crystal's structure and ground state.", "The crystal lies 24 meV per atom above another structure of this formula, one from our own calculations in space group P-62m."]}, "run_times": {"this_property": ["Our DFT code, r²SCAN single point with electric field gradients (6 atoms, 3,888 k-points): 17 s on 16 vCPUs (Intel Xeon).", "Our DFT code, r²SCAN single point with electric field gradients (6 atoms, 1,944 k-points): 55 s on 4 vCPUs (Intel Xeon).", "Together these used 8.2 vCPU-minutes."]}}